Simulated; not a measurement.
{"formula": "K2ErBiTe4", "space_group": "P2/m", "property": "effective masses", "method": {"name": "r²SCAN+rVV10 without spin–orbit coupling or phonons, as the bare bands' conductivity masses, averaged over each edge's carriers at 300 K", "program": "Our DFT code and BoltzTraP2 26.3.1", "known_error": "Without spin–orbit coupling, masses in compounds of Tl, Pb, Bi, Po or At can be far off, and in our tests on two lead chalcogenides were about four times the measured ones or more."}, "notes": ["A carrier's mass is the harmonic mean over directions.", "The distance to the next band is the least at one k-point, among the states within 0.1 eV of the edge.", "Spin–orbit coupling on its heavy atoms can change the masses markedly.", "Real 4f levels, which are left out, can lie within the gap, and then take the place of a band edge.", "Coordinates of k are in the reciprocal axes of the conventional cell.", "The remaining notes are on the crystal's structure and ground state.", "Er is calculated as trivalent, with its 4f electrons held in the core, so their moment and levels are left out. Its PAW file is pslibrary's, regenerated with an added f projector that was set by agreement with VASP.", "Without spin–orbit coupling, the gap in r²SCAN+rVV10 of a compound of Pb, Bi or Po can be far wider than the real one, as it is in PbTe and Bi₂Te₃.", "With spin–orbit coupling a gap in r²SCAN+rVV10 is usually too narrow, so it needn't be nearer the real one than the gap without.", "The ground state's values with spin–orbit coupling are our DFT code's without it, plus the changes that VASP finds in r²SCAN, since our DFT code can't add it with our PAW files that hold 4f electrons in the core."], "caution": "Some of these results are doubtful; see the notes after them.", "structure": {"cell": {"a": 7.802, "b": 4.472, "c": 8.506, "beta": 107.55}, "sites": [["K", "1a", 0, 0, 0], ["K", "1e", 0.5, 0.5, 0], ["Er", "1f", 0, 0.5, 0.5], ["Bi", "1g", 0.5, 0, 0.5], ["Te", "2m", 0.2306, 0, 0.7099], ["Te", "2n", 0.2554, 0.5, 0.2868]], "relaxed_in": "r²SCAN+rVV10", "starting_structure": "a calculated one from the Alexandria database"}, "values": {"electron_mass_mₑ": 0.28, "electron_masses_by_direction_mₑ": {"along b": 0.16, "at 3° from a": 0.31, "at 3° from the normal to the ab plane": 0.84}, "electron_density_of_states_mass_mₑ": 0.48, "effective_density_of_conduction_states_at_300_K_per_cm3": 8.3e+18, "conduction_bottom_at": "zone-boundary point k = (0.5, 0, 0)", "distance_to_the_next_conduction_band_eV": 0.45, "hole_mass_mₑ": 0.94, "hole_masses_by_direction_mₑ": {"along b": 0.38, "at 7° from a": 2.4, "at 7° from the normal to the ab plane": 5.3}, "hole_density_of_states_mass_mₑ": 2.1, "effective_density_of_valence_states_at_300_K_per_cm3": 7.8e+19, "valence_top_at": "Γ", "distance_to_the_next_valence_band_eV": 0.0}, "ground_state": {"method": "r²SCAN+rVV10", "program": "our DFT code", "energy_above_hull_meV_per_atom": 4, "magnetic_order_without_4f_moments": "none"}, "notes_on_the_results": {"notes": ["HSE06 puts the conduction bottom at zone-boundary point k = (0, 0, 0.5), so the electrons' masses may differ from these.", "HSE06 puts the valence top at zone-boundary point k = (0, 0.5, 0), so the holes' masses may differ from these.", "The remaining notes are on the crystal's structure and ground state.", "The ground state's band edges weren't searched for again with spin–orbit coupling, so its gap with that may be too wide."]}, "run_times": {"this_property": ["Our DFT code, r²SCAN+rVV10 single point with band energies, 6 runs (8 atoms, 32 k-points): from 8 s (bands at 63 k-points) to 25 s (bands at 320 k-points) on 16 vCPUs (Intel Xeon), summing to 88 s.", "BoltzTraP2, band interpolation and Boltzmann transport (8 atoms, 6 bands, 635 irreducible k-points): 51 s on 4 vCPUs (AMD EPYC).", "Together these used 27 vCPU-minutes."]}}